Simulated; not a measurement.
{"formula": "CuInZrSe3", "space_group": "P2_1/m", "property": "spin–orbit splittings at the band edges", "method": {"name": "r²SCAN with spin–orbit coupling", "program": "dft", "known_error": "In our tests on 11 semiconductors with no atom heavier than tellurium, r²SCAN's split-off energies were typically 5% under the measured ones (in Carrier and Wei, arXiv:cond-mat/0403409), while its gaps are usually too narrow, and its spin splittings have had only one test against measurement (Sakano et al., arXiv:1205.3005)."}, "notes": ["The bands, and so the gap, were made self-consistent with spin–orbit coupling, with no atom moved.", "The crystal has an inversion, which with time reversal keeps every level twofold, so no band's spins are split.", "Coordinates of k are in the reciprocal axes of the conventional cell.", "The remaining notes are on the crystal's structure and ground state.", "r²SCAN puts Cu's and Ag's filled d levels too high, so such a compound's gap is typically 0.6 to 1.1 eV too narrow, and can close."], "structure": {"cell": {"a": 8.103, "b": 3.856, "c": 10.15, "beta": 111.98}, "sites": [["Cu", "2e", 0.0787, 0.25, 0.1014], ["In", "2e", 0.2747, 0.25, 0.8015], ["Zr", "2e", 0.6976, 0.25, 0.6673], ["Se", "2e", 0.0744, 0.25, 0.3389], ["Se", "2e", 0.5577, 0.25, 0.3715], ["Se", "2e", 0.7569, 0.25, 0.9402]], "relaxed_in": "r²SCAN", "starting_structure": "a calculated one from the Open Quantum Materials Database"}, "values": {"r²SCAN_gap_without_the_coupling_eV": 0.52, "r²SCAN_gap_with_the_coupling_eV": 0.47, "valence_top_at": "near k = (0.49, 0, −0.49)", "conduction_bottom_at": "near k = (0.13, 0, 0.17)", "valence_spin_splitting_meV": 0, "valence_spin_splitting_coefficient_α_eV_Å": 0, "conduction_spin_splitting_meV": 0, "conduction_spin_splitting_coefficient_α_eV_Å": 0}, "ground_state": {"method": "r²SCAN", "program": "dft", "energy_above_hull_meV_per_atom": 66, "magnetic_order": "none"}, "notes_on_the_results": {"notes": ["Without the coupling, neither edge is a threefold level that lies clear of the other bands, so no split-off energy is given."]}, "run_times": {"this_property": ["r²SCAN+SOC single point with band energies (12 atoms, 60 k-points, with a search for the band edges over many further k-points): 10 s on 16 vCPUs (AMD EPYC)."]}}